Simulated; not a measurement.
{"formula": "VWRhIr", "space_group": "I-4m2", "property": "plasma frequency and Fermi velocity", "method": {"name": "r²SCAN", "program": "The DFT code and BoltzTraP2 26.3.1", "known_error": "In our tests on 28 metals, its plasma frequencies missed the measured ones by 13% in the median and were mostly too high, most of all in the magnets Fe and FeSn, at 1.7 and 2.6 times the measured."}, "notes": ["BoltzTraP2 interpolated the bands from 301 irreducible k-points. The sums over the Fermi surface are at 300 K, without spin–orbit coupling. The plasma frequency is Drude's, unscreened. All electrons are taken to have one mean free path λ, which isn't calculated. Correlations that make electrons heavier are left out."], "values": {"plasma_frequency_eV": 6.82, "rms_fermi_velocity_1e5_m_per_s": 5.83, "resistivity_times_mean_free_path_1e-16_ohm_m2": 6.76, "lowest_plasma_frequency_eV": 5.92, "highest_plasma_frequency_eV": 7.23, "resistivity_times_mean_free_path_along_best_axis_1e-16_ohm_m2": 5.79, "resistivity_times_mean_free_path_along_worst_axis_1e-16_ohm_m2": 10.2}, "structure": {"cell": {"a": 3.864, "c": 7.582}, "sites": [["V", "2a", 0, 0, 0], ["W", "2b", 0, 0, 0.5], ["Rh", "2c", 0, 0.5, 0.25], ["Ir", "2d", 0, 0.5, 0.75]], "relaxed_in": "r²SCAN", "starting_structure": "a calculated one from the Alexandria database"}, "ground_state": {"method": "r²SCAN", "program": "dft", "energy_above_hull_meV_per_atom": 39, "magnetic_order": "none"}, "notes_on_the_results": {"notes": ["The plasma frequency is 7.23 eV in the ab plane and 5.92 along c, with a root mean square of 6.82. On their own k-mesh, these sums have 0.74 states per eV and atom at the Fermi level.", "The resistivity times λ is 5.79 × 10⁻¹⁶ Ω m² in the ab plane and 10.2 along c, with a harmonic mean of 6.76."]}, "run_times": {"this_property": ["r²SCAN single point with band energies, 3 runs (4 atoms, 800 k-points): from 14 s (bands at 163 k-points) to 19 s (bands at 320 k-points) on 4 vCPUs (AMD EPYC), summing to 50 s.", "BoltzTraP2, band interpolation and Boltzmann transport, 2 runs (4 atoms, 6 bands): 14 s (163 irreducible k-points) and 14 s (301 irreducible k-points) on 4 vCPUs (AMD EPYC).", "Together these used 5.2 vCPU-minutes."]}}